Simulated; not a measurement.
{"series": "Permittivity and gap: Ruddlesden–Popper Ba₄M₃O₁₀, as a (001) film at −2% biaxial strain", "what_changes": "M", "about": "These values are gathered from the members' own records, and the series may have further members that aren't given here. A pair of members is compared in the methods that have both. The methods disagree on it if two put it in opposite orders, each by more than any stated margin, and it's otherwise too close to tell if one is within that margin. Signs are counted likewise. A percentage is null where the mean size is within the margin. Agreement between methods doesn't show that they're right.", "quantities": [{"quantity": "1000 over the static permittivity normal to the film", "methods_and_checks": [{"for": ["Hf", "Zr"], "about": "DFT in VASP at 0 K, in small ordered cells, from structures that the learned potential PET-MAD proposed. Each functional has its own relaxations. A ferroelectric cell's permittivity is that of one frozen domain. So a dopant or strain that makes it more polar can lower it here, and yet raise it at room temperature, by bringing the Curie point nearer. No such permittivity has a check against measurements. Of the checks against measurements that bear on such cells, r²SCAN+rVV10 passed 2 and missed 1, as the members' records say."}, {"for": ["Ti"], "about": "DFT in VASP at 0 K, in small ordered cells, from structures that the learned potential PET-MAD proposed. Each functional has its own relaxations. A ferroelectric cell's permittivity is that of one frozen domain. So a dopant or strain that makes it more polar can lower it here, and yet raise it at room temperature, by bringing the Curie point nearer. No such permittivity has a check against measurements. Of the checks against measurements that bear on such cells, r²SCAN+rVV10 passed 2 and missed 3, as the members' records say."}], "members": [{"member": "Hf", "r²SCAN+rVV10": 36.8, "PBEsol": 34.9, "LDA": 37.1}, {"member": "Ti", "note": "By formal charges, its ions' shifts give a polarisation in µC/cm² of 3.7 in r²SCAN+rVV10, 2 in PBEsol and 0 in the LDA. Its own record lists a doubt.", "r²SCAN+rVV10": 16.6, "PBEsol": 16.5, "LDA": 18.7}, {"member": "Zr", "note": "Its own record lists a doubt.", "r²SCAN+rVV10": 32.8, "PBEsol": 31.8, "LDA": 34.5}], "agreement": {"margin": 0.5, "all methods": {"on_each_member's_sign": {"agree": 3, "disagree": 0}, "on_each_pair's_order": {"agree": 3, "disagree": 0}}, "PBEsol against r²SCAN+rVV10": {"on_each_member's_sign": {"agree": 3, "disagree": 0}, "on_each_pair's_order": {"agree": 3, "disagree": 0}, "mean_difference": -1.0, "mean_absolute_difference_as_percent_of_the_mean_size": 3.5, "mean_absolute_difference_in_changes_between_members_as_percent_of_their_mean_size": 8.9}, "LDA against r²SCAN+rVV10": {"on_each_member's_sign": {"agree": 3, "disagree": 0}, "on_each_pair's_order": {"agree": 3, "disagree": 0}, "mean_difference": 1.37, "mean_absolute_difference_as_percent_of_the_mean_size": 4.8, "mean_absolute_difference_in_changes_between_members_as_percent_of_their_mean_size": 8.9}}}, {"quantity": "1000 over the mean static permittivity", "methods_and_checks": [{"for": ["Hf", "Zr"], "about": "DFT in VASP at 0 K, in small ordered cells, from structures that the learned potential PET-MAD proposed. Each functional has its own relaxations. A ferroelectric cell's permittivity is that of one frozen domain. So a dopant or strain that makes it more polar can lower it here, and yet raise it at room temperature, by bringing the Curie point nearer. No such permittivity has a check against measurements. Of the checks against measurements that bear on such cells, r²SCAN+rVV10 passed 2 and missed 1, as the members' records say."}, {"for": ["Ti"], "about": "DFT in VASP at 0 K, in small ordered cells, from structures that the learned potential PET-MAD proposed. Each functional has its own relaxations. A ferroelectric cell's permittivity is that of one frozen domain. So a dopant or strain that makes it more polar can lower it here, and yet raise it at room temperature, by bringing the Curie point nearer. No such permittivity has a check against measurements. Of the checks against measurements that bear on such cells, r²SCAN+rVV10 passed 2 and missed 3, as the members' records say."}], "members": [{"member": "Hf", "r²SCAN+rVV10": 38.4, "PBEsol": 33.9, "LDA": 35.3}, {"member": "Ti", "note": "By formal charges, its ions' shifts give a polarisation in µC/cm² of 3.7 in r²SCAN+rVV10, 2 in PBEsol and 0 in the LDA. Its own record lists a doubt.", "r²SCAN+rVV10": 4.3, "PBEsol": 3.2, "LDA": 9.7}, {"member": "Zr", "note": "Its own record lists a doubt.", "r²SCAN+rVV10": 31.8, "PBEsol": 27.8, "LDA": 29.9}], "agreement": {"margin": 0.5, "all methods": {"on_each_member's_sign": {"agree": 3, "disagree": 0}, "on_each_pair's_order": {"agree": 3, "disagree": 0}}, "PBEsol against r²SCAN+rVV10": {"on_each_member's_sign": {"agree": 3, "disagree": 0}, "on_each_pair's_order": {"agree": 3, "disagree": 0}, "mean_difference": -3.2, "mean_absolute_difference_as_percent_of_the_mean_size": 12.9, "mean_absolute_difference_in_changes_between_members_as_percent_of_their_mean_size": 10.0}, "LDA against r²SCAN+rVV10": {"on_each_member's_sign": {"agree": 3, "disagree": 0}, "on_each_pair's_order": {"agree": 3, "disagree": 0}, "mean_difference": 0.133, "mean_absolute_difference_as_percent_of_the_mean_size": 14.0, "mean_absolute_difference_in_changes_between_members_as_percent_of_their_mean_size": 24.9}}}, {"quantity": "the permittivity between fields of ±1 MV/cm normal to the film", "methods_and_checks": [{"for": ["Hf", "Zr"], "about": "DFT in VASP at 0 K, in small ordered cells, from structures that the learned potential PET-MAD proposed. Each functional has its own relaxations. For such cells it has no check against measurements."}, {"for": ["Ti"], "about": "DFT in VASP at 0 K, in small ordered cells, from structures that the learned potential PET-MAD proposed. Each functional has its own relaxations. Of the checks against measurements that bear on such cells, r²SCAN+rVV10 passed none and missed 1, as the members' records say."}], "members": [{"member": "Hf", "r²SCAN+rVV10": 27.2, "PBEsol": 28.7, "LDA": 27.0}, {"member": "Ti", "note": "Its own record lists a doubt.", "r²SCAN+rVV10": 59.2, "PBEsol": 60.5, "LDA": 53.1}, {"member": "Zr", "note": "Its own record lists a doubt.", "r²SCAN+rVV10": 30.5, "PBEsol": 31.5, "LDA": 28.9}], "agreement": {"margin": 1.6, "all methods": {"on_each_member's_sign": {"agree": 3, "disagree": 0}, "on_each_pair's_order": {"agree": 3, "disagree": 0}}, "PBEsol against r²SCAN+rVV10": {"on_each_member's_sign": {"agree": 3, "disagree": 0}, "on_each_pair's_order": {"agree": 3, "disagree": 0}, "mean_difference": 1.27, "mean_absolute_difference_as_percent_of_the_mean_size": 3.3, "mean_absolute_difference_in_changes_between_members_as_percent_of_their_mean_size": 1.6}, "LDA against r²SCAN+rVV10": {"on_each_member's_sign": {"agree": 3, "disagree": 0}, "on_each_pair's_order": {"agree": 3, "disagree": 0}, "mean_difference": -2.63, "mean_absolute_difference_as_percent_of_the_mean_size": 6.8, "mean_absolute_difference_in_changes_between_members_as_percent_of_their_mean_size": 18.4}}}, {"quantity": "the gap, in eV", "methods_and_checks": ["DFT in VASP at 0 K, in small ordered cells, from structures that the learned potential PET-MAD proposed. Each functional has its own relaxations, but for the hybrids and any G₀W₀, which are on the r²SCAN+rVV10 structures. Of the checks against measurements that bear on such cells, HSE06 passed 1 and missed none, as the members' records say."], "members": [{"member": "Hf", "r²SCAN+rVV10": 4.12, "PBEsol": 3.74, "LDA": 3.67, "HSE06": 5.23, "dielectric-dependent hybrid": 5.67}, {"member": "Ti", "note": "Its own record lists a doubt.", "r²SCAN+rVV10": 2.22, "PBEsol": 1.8, "LDA": 1.8, "HSE06": 3.33, "dielectric-dependent hybrid": 3.33}, {"member": "Zr", "note": "Its own record lists a doubt.", "r²SCAN+rVV10": 4.01, "PBEsol": 3.51, "LDA": 3.54, "HSE06": 5.03, "dielectric-dependent hybrid": 5.4}], "agreement": {"margin": 0.02, "all methods": {"on_each_member's_sign": {"agree": 3, "disagree": 0}, "on_each_pair's_order": {"agree": 3, "disagree": 0}}, "PBEsol against r²SCAN+rVV10": {"on_each_member's_sign": {"agree": 3, "disagree": 0}, "on_each_pair's_order": {"agree": 3, "disagree": 0}, "mean_difference": -0.433, "mean_absolute_difference_as_percent_of_the_mean_size": 12.6, "mean_absolute_difference_in_changes_between_members_as_percent_of_their_mean_size": 6.3}, "LDA against r²SCAN+rVV10": {"on_each_member's_sign": {"agree": 3, "disagree": 0}, "on_each_pair's_order": {"agree": 3, "disagree": 0}, "mean_difference": -0.447, "mean_absolute_difference_as_percent_of_the_mean_size": 12.9, "mean_absolute_difference_in_changes_between_members_as_percent_of_their_mean_size": 2.6}, "HSE06 against r²SCAN+rVV10": {"on_each_member's_sign": {"agree": 3, "disagree": 0}, "on_each_pair's_order": {"agree": 3, "disagree": 0}, "mean_difference": 1.08, "mean_absolute_difference_as_percent_of_the_mean_size": 31.3, "mean_absolute_difference_in_changes_between_members_as_percent_of_their_mean_size": 4.7}, "dielectric-dependent hybrid against r²SCAN+rVV10": {"on_each_member's_sign": {"agree": 3, "disagree": 0}, "on_each_pair's_order": {"agree": 3, "disagree": 0}, "mean_difference": 1.35, "mean_absolute_difference_as_percent_of_the_mean_size": 39.1, "mean_absolute_difference_in_changes_between_members_as_percent_of_their_mean_size": 23.2}}}]}